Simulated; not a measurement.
{"formula": "Tl3MgNi2F9", "space_group": "P-3m1", "property": "relaxed structure and formation energy", "method": {"name": "r²SCAN+U (U = 2.4 eV on Ni)", "program": "our DFT code", "known_error": "On oxides and halides with a U in our tests, it missed measured formation enthalpies by 0.03 eV per atom and volumes by 1% on average. Its competing phases and elements may have used any of our builds. Put on one zero, their energies agreed within 0.13 meV per atom in nine of ten, but about one magnetic run in fifty ended in another state."}, "notes": ["A learned potential took the relaxation's first steps, and DFT finished it. No distortion of lower symmetry was looked for, except any that an order of spins or orbitals brings, so the crystal may be unstable against one.", "The values with spin–orbit coupling rest on a further run, with no atom moved and the spins started along c. All the others leave it out. In our tests on six compounds, our DFT code and VASP differed by 0.01 eV per atom on average in the coupling's effect on the formation energy.", "The hull is built from a list of measured and predicted phases of these elements, in the same method. Most of those were relaxed by a learned potential and then loosely by DFT, which in a few left the potential's cell as it was.", "The energies of the metals with a U, and of O₂, F₂ and Cl₂, each have a shift that is fitted to measured formation enthalpies.", "In our tests on fluorides of Cr and Co, the method favoured the metal's higher valence by about 0.2 eV per metal atom, which bears on the energy above the hull.", "A label such as Tl1 counts that element's sites, in the structure's order.", "The formation energy is relative to hcp Tl, hcp Mg, Ni's fitted energy and F₂'s fitted energy.", "Our list of phases has no other structure of this formula, so none was compared.", "In our tests on five chlorides and bromides, the gap in r²SCAN with a U was up to 1.5 eV too narrow. We have tested no fluoride, whose gap may be several eV too narrow.", "r²SCAN+U can choose the wrong magnetic order, or give one to a crystal that really has none."], "values": {"formation_energy_eV_per_atom": -2.476, "energy_above_hull_meV_per_atom": 2, "band_gap_eV": 3.82, "gap_is_direct": false, "least_direct_gap_eV": 3.96, "density_g_per_cm3": 7.51, "volume_Å3_per_atom": 13.64, "magnetic_order": "antiferromagnetic", "kind_of_order_is_decided_in_this_method": true, "net_moment_μB_per_formula_unit": 0.0, "formation_energy_with_spin_orbit_eV_per_atom": -2.437, "band_gap_with_spin_orbit_eV": 3.77, "dimensions_of_bonding": 3, "is_polar": false, "nearest_neighbours_Å": {"Mg–F": 2.03, "Ni–F": 2.05, "Tl–F": 2.87}, "neighbours": {"Tl1": "12 F at 2.89 Å [TlF₁₂ cuboctahedron]", "Tl2": "12 F (3 at 2.87, 6 at 2.89 and 3 at 2.90 Å) [TlF₁₂ cuboctahedron]", "Mg": "6 F at 2.03 Å [MgF₆ octahedron]", "Ni": "6 F at 2.05 Å [NiF₆ octahedron]", "F1": "2 Ni at 2.05 Å (180° apart) and 4 Tl (2 at 2.87 and 2 at 2.89 Å)", "F2": "1 Mg at 2.03 Å, 1 Ni at 2.05 Å and 4 Tl (3 at 2.89 and 1 at 2.90 Å)"}, "shortest_distances_of_other_pairs_Å": {"Tl–Ni": 3.53, "Tl–Mg": 3.54}, "lowest_mixture_of_other_formulas": [{"formula": "Tl2NiF4", "space_group": "I4/mmm", "share_of_atoms": 0.467, "formation_energy_eV_per_atom": -2.107, "structure_is_from": "the Materials Project"}, {"formula": "TlNiF3", "space_group": "Pm-3m", "share_of_atoms": 0.333, "formation_energy_eV_per_atom": -2.176, "structure_is_from": "the Materials Project"}, {"formula": "MgF2", "space_group": "P4_2/mnm", "share_of_atoms": 0.2, "formation_energy_eV_per_atom": -3.849, "structure_is_from": "the Materials Project"}], "energy_above_that_mixture_meV_per_atom": 2}, "structure": {"cell": {"a": 5.778, "c": 7.078}, "sites": [["Tl", "1a", 0, 0, 0], ["Tl", "2d", "1/3", "2/3", 0.3303], ["Mg", "1b", 0, 0, 0.5], ["Ni", "2d", "1/3", "2/3", 0.8311], ["F", "3e", 0.5, 0, 0], ["F", "6i", 0.1659, 0.8341, 0.6655]], "relaxed_in": "r²SCAN+U (U = 2.4 eV on Ni)", "before_relaxation": {"source": "a calculated one from the Alexandria database", "space_group": "P-3m1", "cell": {"a": 5.86, "c": 7.179}, "sites": [["Tl", "1a", 0, 0, 0], ["Tl", "2d", "1/3", "2/3", 0.3299], ["Mg", "1b", 0, 0, 0.5], ["Ni", "2d", "1/3", "2/3", 0.8305], ["F", "3e", 0.5, 0, 0], ["F", "6i", 0.166, 0.834, 0.6656]]}}, "notes_on_the_results": {"notes": ["Through its 12 F, Tl1 shares faces with 6 Tl, 2 Mg and 6 Ni, and corners with 12 Tl. Through its 12 F, Tl2 shares faces with 6 Tl, 3 Mg and 5 Ni, and corners with 12 Tl. Through its 6 F, Mg shares faces with 8 Tl, and corners with 6 Ni. Through its 6 F, Ni shares faces with 8 Tl, and corners with 3 Mg and 3 Ni (Ni–F–Ni 180°).", "Occupations of the d shells' natural orbitals, out of 1 for each spin, with U = 2.4 eV on Ni: Ni, majority 1.00 × 5 and minority 1.00 × 3, 0.10 × 2.", "The band gap is indirect, from M to L. The least direct gap lies at L."]}, "run_times": {"relaxation_and_ground_state": ["The learned potential PET-OMat, first guess at the structure, which DFT may not use (15 atoms): 8 s on 4 vCPUs (AMD EPYC).", "Our DFT code, r²SCAN+U single point, 6 runs: from 8 s (15 atoms, 4×4×4 k-mesh, light settings) to 24 s (30 atoms, 32 k-points, spin-polarised, light settings) on 4 vCPUs (Intel Xeon), summing to 1.8 min.", "Our DFT code, r²SCAN+U single point, 4 runs (30 atoms, 32 k-points, spin-polarised, light settings): 11 to 21 s each on 16 vCPUs (Intel Xeon), summing to 56 s.", "Our DFT code, r²SCAN+U relaxation, 3 runs (15 atoms, spin-polarised): from 10 s (243 k-points, 2 steps) to 29 s (243 k-points, 5 steps) on 16 vCPUs (Intel Xeon), summing to 59 s.", "Our DFT code, r²SCAN+U single point with band energies, 2 runs (15 atoms, 243 k-points, spin-polarised): 22 s (bands at 13 k-points) and 23 s (bands at 40 k-points) on 16 vCPUs (Intel Xeon).", "Our DFT code, r²SCAN+U single point with band energies (15 atoms, 36 k-points, bands at 9 k-points, spin-polarised): 19 s on 4 vCPUs (Intel Xeon).", "Our DFT code, r²SCAN+U+SOC single point with band energies (15 atoms, 36 k-points, bands at 9 k-points): 18 s on 16 vCPUs (Intel Xeon).", "Together these used 56 vCPU-minutes."]}}